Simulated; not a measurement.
{"formula": "PdB2O4", "space_group": "I-42d", "property": "point defect", "of": {"defect": "Pd vacancy", "site": ["Pd", "4a", 0, 0, 0]}, "method": {"name": "r²SCAN supercell at one k-point, searched from several starting structures in PBEsol, corrected for its size, and set against HSE06's band edges", "program": "VASP 6.6.1, with our DFT code for the band edges and the permittivity, and pydefect 0.10.1 for the correction", "known_error": "This sort of defect wasn't checked systematically, but donors' levels deeper than 0.1 eV were 0.4 eV from measured ones on average, and anion vacancies' 0.6 eV, and localised holes were up to 0.8 eV too deep; formation energies were 0.5 eV off for Schottky and Frenkel pairs, nearly all in halides, and a like calculation of neutral oxygen vacancies was 0.8 eV off."}, "notes": ["At a charge of 0 or above, the vacancy's holes can bond the anions around it in many ways. So further starting structures brought those anions together, or moved one towards the empty site. The most promising new structures, if any, were also relaxed in r²SCAN, and count where it finds them clearly lower. A still lower one isn't ruled out.", "The remaining notes are on the crystal's structure and ground state.", "In our tests on compounds of Rh, Ir, Pd, Pt or Au with oxygen or a halogen, the gap in r²SCAN was typically 30 to 50% narrower than HSE06's, which may itself be too wide."], "caution": "Some of these results are doubtful; see the notes after them.", "values": {"host_band_gap_eV": 2.92, "stable_charges": [0, -1, -2], "further_charges_may_be_stable": true, "transition_levels": [{"charges": "0/-1", "above_valence_band_eV": null, "below_conduction_band_eV": null}, {"charges": "-1/-2", "above_valence_band_eV": 1.26, "below_conduction_band_eV": 1.67, "kind": "hole localised at the defect"}], "formation_energy_with_fermi_level_at_valence_band_top_eV": {"0": null, "-1": 3.82, "-2": 5.08}, "formation_energy_with_fermi_level_in_mid_gap_eV": 2.15, "growth_for_these_energies": {"favours_the_defect": "most", "chemical_potentials_from_elements_at_0_K_eV": {"Pd": -0.14}, "in_equilibrium_with": ["O₂ gas at 1000 K and 1 bar", "solid B₂O₃ from the Materials Project"]}, "opposite_growth": {"chemical_potentials_from_elements_at_0_K_eV": {"Pd": 0.0}, "in_equilibrium_with": ["elemental Pd"], "adds_to_formation_energy_eV": 0.14}, "unpaired_electrons": {"-1": 1, "-2": 0}, "capture_of_a_carrier": {"charge_before": -1, "captures": "electron", "zero_phonon_line_eV": 1.67, "relaxation_energy_eV": 0.32, "mean_phonon_energy_meV": 113, "huang_rhys_factor": 2.8, "classical_barrier_to_nonradiative_capture_eV": 1.43, "emission_peak_if_radiative_eV": 1.35, "emission_width_at_300_K_eV": 0.45}}, "structure": {"cell": {"a": 11.685, "c": 5.709}, "sites": [["Pd", "4a", 0, 0, 0], ["Pd", "8d", 0.4196, 0.25, 0.125], ["B", "8d", 0.9992, 0.25, 0.125], ["B", "16e", 0.1483, 0.6846, 0.4465], ["O", "8d", 0.2487, 0.25, 0.125], ["O", "8d", 0.5893, 0.25, 0.125], ["O", "16e", 0.0698, 0.6625, 0.248], ["O", "16e", 0.0736, 0.1872, 0.2913]], "relaxed_in": "r²SCAN", "starting_structure": "a measured one from the Crystallography Open Database"}, "ground_state": {"method": "r²SCAN", "program": "our DFT code", "energy_above_hull_meV_per_atom": 0, "magnetic_order": "none"}, "notes_on_the_results": {"notes": ["Charges from +2 to −2 were calculated, in a supercell of 126 atoms whose images lie 11.7 Å apart. There, at one mean-value k-point, away from Γ, VASP relaxed 20 defect structures with PBEsol, and then, with r²SCAN, the best at each charge that the defect held. A relaxation stops, often at its first step in the second functional, once it is predicted to gain under 4 meV more in the first or 8 meV in the second, and that gain is counted. One that runs out of steps may have up to 50 meV left. The size correction (after Kumagai and Oba) uses a static permittivity of 6.3 to 6.5 by axis. Of two sites it is on the one that is lowest at a charge of −2, by 0.59 eV in PBEsol. Its other charges were started only there, and on another site its levels may differ.", "Aligned by the mean electrostatic potential, HSE06's valence-band top lies 1.04 eV below r²SCAN's, and its conduction-band bottom 0.71 eV above r²SCAN's, whose gap is 1.18 eV with the supercell's settings. Unless it is said below, a deep level stays put while those edges move, so its depth changes by that edge's shift.", "The level (0/−1) isn't given: a further hole may well be held like the one before it, but this method can't show how deeply. At the level (−1/−2) the hole is localised on a single Pd (one with 4 O neighbours). Its energy is taken from the orbital that it empties, in the distorted cell with that orbital filled, since r²SCAN would spread it out, and moves with the valence-band top from r²SCAN to HSE06. It isn't known whether the defect can turn positive.", "At a charge of −2, its 4 nearest O (at first 2.07 Å away) move about 0.1 Å outwards. At a charge of −1 the defect has the localised hole. 77% of its orbital is on one Pd. The Pd's 4 bonds to O, of 1.98 to 2.05 Å, shorten by 0.01 Å.", "At a charge of −1 the defect can capture an electron from the conduction-band bottom, which frees 1.67 eV. The atoms then move, by 0.9 amu^½ Å in mass-weighted distance, and give 0.32 eV to phonons, so the emission peaks at 1.35 eV. Of that relaxation, 0.13 eV is the correction for the cell's size, mostly for the ions' polarisation beyond it. The motion and its forces are only those within the cell. By the forces that set off that motion, the phonons' mean energy is 113 meV, and so the Huang–Rhys factor is 2.8. That makes the band 0.45 eV wide at half its height in the cold, and 0.45 eV at 300 K. The two states' parabolas cross 1.4 eV up, which is the classical barrier to capture without light. Any error in HSE06's gap passes into these energies. Stiff modes rule the phonons' mean energy, so the Huang–Rhys factor is a lower bound. The electron is taken from its band's edge, though by this method it first traps itself in this crystal, by 0.31 eV, which would lower the zero-phonon line by as much. In our tests in GaN, this method's emission peaks were 0.15 to 0.9 eV too low.", "These further numbers aren't settled. A state at a charge of +2 isn't counted, since this method can't put a further, loosely held hole on the same footing as the trapped first one. If it is counted, then by r²SCAN's own states, at +2, +1, 0 and −2, without the trapped one, (+2/+1) lies 0.11 eV above the valence-band top, and (+1/−2) lies 0.17 eV above the valence-band top.", "These numbers aren't settled, and are only for information. With the Fermi level at the valence-band top, the formation energy came out at 3.57 eV or less at a charge of 0. A bound isn't a run's energy, but that of the next charge with a weakly bound carrier added.", "With the Fermi level at the valence-band top, the formation energy is 4.56 eV at a charge of +1. By these runs that charge is never stable, and in a larger cell the defect may not keep it.", "O₂ is taken as no richer than at 1000 K and 1 bar, and all else is at 0 K. With the Fermi level less than 0.39 eV below the conduction-band bottom its energy is below zero, so it would form until it had pushed the Fermi level back.", "The size correction reaches 1.5 eV, so the energy at a charge of −2 is less sure. In such a compound of Pd, HSE06's gap may be too wide as well as too narrow, and the levels' depths err with it. The edges' error also passes into the formation energies of charged states, and of those with a shallow or localised carrier."]}, "run_times": {"this_property": ["Our DFT code, r²SCAN single point (42 atoms, 24 k-points): 22 s on 4 vCPUs (Intel Xeon).", "Our DFT code, HSE06 single point with band energies (42 atoms, 45 k-points, bands at 2 k-points): 4.4 min on 16 vCPUs (Intel Xeon).", "Our DFT code, r²SCAN single point with band energies (42 atoms, 45 k-points, bands at 4 k-points): 27 s on 4 vCPUs (Intel Xeon).", "Our DFT code, r²SCAN DFPT Γ-point phonons, permittivity and Born charges with their ground state (42 atoms, 81 k-points, further k-points of its own for the field's response): 5.7 min on 16 vCPUs (AMD EPYC).", "pydefect, finite-size charge corrections, 21 runs: 1 to 3 s each on 4 vCPUs, summing to 45 s.", "Its runs, timed or not, include those on the perfect crystal, and any on an element, but not those behind its hull of competing phases."]}}